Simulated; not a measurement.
{"formula": "K2CuIBr6", "space_group": "I4/mmm", "property": "effective masses", "method": {"name": "r²SCAN+rVV10 without spin–orbit coupling or phonons, as the bare bands' conductivity masses, averaged over each edge's carriers at 300 K", "program": "The DFT code and BoltzTraP2 26.3.1", "known_error": "In our tests against HSE06 with spin–orbit coupling, r²SCAN's mean masses were 8% off for the electrons of 12 semiconductors and 13% off for the holes of nine, which were mostly too light."}, "notes": ["A carrier's mass is the harmonic mean over directions.", "The distance to the next band is the least at one k-point, among the states within 0.1 eV of the edge.", "Spin–orbit coupling on its heavy atoms can change the masses markedly.", "Coordinates of k are in the reciprocal axes of the conventional cell.", "The remaining notes are on the crystal's structure and ground state.", "The ground state's two gaps alone don't show whether spin–orbit coupling has inverted the bands.", "r²SCAN+rVV10 puts Cu's and Ag's filled d levels too high, so such a compound's gap is typically 1 to 2 eV too narrow, and can close.", "With spin–orbit coupling a gap in r²SCAN+rVV10 is usually too narrow, unless the bands are inverted, so it needn't be nearer the real one than the gap without."], "values": {"electron_mass_mₑ": 0.27, "electron_masses_by_direction_mₑ": {"in the ab plane": 0.19, "along c": 2.4}, "electron_density_of_states_mass_mₑ": 1.1, "effective_density_of_conduction_states_at_300_K_per_cm3": 2.9e+19, "conduction_bottom_at": "Γ", "distance_to_the_next_conduction_band_eV": 0.0, "hole_mass_mₑ": 0.13, "hole_masses_by_direction_mₑ": {"in the ab plane": 0.094, "along c": 0.56}, "hole_density_of_states_mass_mₑ": 0.24, "effective_density_of_valence_states_at_300_K_per_cm3": 3e+18, "valence_top_at": "near k = (0, 0, 0.56)", "distance_to_the_next_valence_band_eV": 1.07}, "structure": {"cell": {"a": 7.652, "c": 11.505}, "sites": [["K", "4d", 0, 0.5, 0.25], ["Cu", "2a", 0, 0, 0], ["I", "2b", 0, 0, 0.5], ["Br", "4e", 0, 0, 0.2033], ["Br", "8h", 0.2459, 0.2459, 0]], "relaxed_in": "r²SCAN+rVV10", "starting_structure": "a calculated one from the Alexandria database"}, "ground_state": {"method": "r²SCAN+rVV10", "program": "dft", "energy_above_hull_meV_per_atom": 94, "magnetic_order": "none"}, "notes_on_the_results": {"notes": ["Two bands meet at the conduction bottom, to within 5 meV."]}, "run_times": {"this_property": ["r²SCAN+rVV10 single point with band energies, 2 runs (10 atoms, 75 k-points): 12 s (bands at 1 k-point) and 22 s (bands at 27 k-points) on 4 vCPUs (Intel Xeon).", "r²SCAN+rVV10 single point with band energies, 5 runs (10 atoms, 75 k-points): from 6 s (bands at 134 k-points) to 23 s (bands at 320 k-points) on 16 vCPUs, summing to 83 s.", "BoltzTraP2, band interpolation and Boltzmann transport (10 atoms, 3 bands, 617 irreducible k-points): 13 s on 4 vCPUs (Intel Xeon).", "Together these used 25 vCPU-minutes."]}}